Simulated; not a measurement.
{"formula": "Pa", "space_group": "I4/mmm", "property": "plasma frequency and Fermi velocity", "method": {"name": "r²SCAN", "program": "The DFT code and BoltzTraP2 26.3.1", "known_error": "In our tests on 28 metals, its plasma frequencies missed the measured ones by 13% in the median and were mostly too high, most of all in the magnets Fe and FeSn, at 1.7 and 2.6 times the measured."}, "notes": ["BoltzTraP2 interpolated the bands from 726 irreducible k-points. The sums over the Fermi surface are at 300 K, without spin–orbit coupling. The plasma frequency is Drude's, unscreened. All electrons are taken to have one mean free path λ, which isn't calculated. Correlations that make electrons heavier are left out.", "In reality an actinide's 5f bands are much changed by spin–orbit coupling and by correlation, which are left out, so these figures are only a rough guide wherever those bands reach the Fermi level.", "The remaining notes are on the crystal's structure and ground state.", "DFT can miss strong correlation in the 5f bands of protactinium, so the real states at the Fermi level may be quite different."], "structure": {"cell": {"a": 3.927, "c": 3.175}, "sites": [["Pa", "2a", 0, 0, 0]], "relaxed_in": "r²SCAN", "starting_structure": "a measured one from the Crystallography Open Database"}, "values": {"plasma_frequency_eV": 8.63, "rms_fermi_velocity_1e5_m_per_s": 5.7, "resistivity_times_mean_free_path_1e-16_ohm_m2": 4.02, "lowest_plasma_frequency_eV": 8.35, "highest_plasma_frequency_eV": 9.16, "resistivity_times_mean_free_path_along_best_axis_1e-16_ohm_m2": 3.98, "resistivity_times_mean_free_path_along_worst_axis_1e-16_ohm_m2": 4.12}, "ground_state": {"method": "r²SCAN", "program": "dft", "energy_above_hull_meV_per_atom": 0, "magnetic_order": "none"}, "notes_on_the_results": {"notes": ["The plasma frequency is 8.35 eV in the ab plane and 9.16 along c, with a root mean square of 8.63. On their own k-mesh, these sums have 2.15 states per eV and atom at the Fermi level.", "The resistivity times λ is 3.98 × 10⁻¹⁶ Ω m² in the ab plane and 4.12 along c, with a harmonic mean of 4.02."]}, "run_times": {"this_property": ["r²SCAN single point with band energies, 3 runs (1 atom, 12×12×12 k-mesh): from 5 s (bands at 265 k-points) to 6 s (bands at 726 k-points) on 4 vCPUs (AMD EPYC), summing to 16 s.", "BoltzTraP2, band interpolation and Boltzmann transport, 2 runs (1 atom, 5 bands): 11 s (265 irreducible k-points) and 16 s (726 irreducible k-points) on 4 vCPUs (AMD EPYC).", "Together these used 2.9 vCPU-minutes."]}}